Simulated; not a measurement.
{"formula": "Tl2Cu3Br8", "space_group": "C2/m", "property": "relaxed structure and formation energy", "method": {"name": "r²SCAN+rVV10", "program": "our DFT code", "known_error": "On compounds with a large volume per atom in our tests, it missed measured formation enthalpies by 0.06 eV per atom and volumes by 1.7% on average. Its competing phases and elements may have used any of our builds. Put on one zero, their energies agreed within 0.13 meV per atom in nine of ten, but about one magnetic run in fifty ended in another state."}, "notes": ["The values with spin–orbit coupling rest on a further run, with no atom moved and the spins started along c. All the others leave it out. In our tests on six compounds, our DFT code and VASP differed by 0.01 eV per atom on average in the coupling's effect on the formation energy.", "The hull is built from a list of measured and predicted phases of these elements, in the same method. Most of those were relaxed by a learned potential and then loosely by DFT, which in a few left the potential's cell as it was.", "In our tests the cohesive energies of 22 transition metals missed by 0.4 eV per atom on average, and a compound carries its elements' errors in proportion.", "Without spin–orbit coupling, which lowers free atoms of Tl, Pb, Bi and Po, the cohesive energy is too high.", "The states at the Fermi level are averaged over about 0.1 eV.", "A label such as Cu1 counts that element's sites, in the structure's order.", "The formation energy is relative to hcp Tl, fcc Cu and solid Br₂.", "Our list of phases has no other structure of this formula, so none was compared.", "r²SCAN binds monovalent Cu in halides too weakly against divalent Cu and the metal, by 0.3 to 0.5 eV for each Cu atom in our tests against measurement. So it makes the real CuCl, CuBr and CuI unstable, and halides with less Cu too stable.", "Without a U, r²SCAN+rVV10 can turn an insulating oxide or halide with moments into a metal.", "r²SCAN+rVV10 can give a metal moments that are too large, or that the real one lacks, and can choose the wrong order."], "caution": "Some of these results are doubtful; see the notes after them.", "values": {"formation_energy_eV_per_atom": -0.495, "energy_above_hull_meV_per_atom": 92, "cohesive_energy_eV_per_atom": 2.72, "band_gap_eV": 0.0, "states_at_fermi_level_per_eV_per_atom": 0.39, "unenhanced_sommerfeld_coefficient_mJ_per_K2_per_mol_of_atoms": 0.91, "density_g_per_cm3": 5.48, "volume_Å3_per_atom": 28.87, "magnetic_order": "antiferromagnetic", "kind_of_order_is_decided_in_this_method": false, "net_moment_μB_per_formula_unit": 0.0, "formation_energy_with_spin_orbit_eV_per_atom": -0.469, "band_gap_with_spin_orbit_eV": 0.0, "states_at_fermi_level_with_spin_orbit_per_eV_per_atom": 0.41, "dimensions_of_bonding": 3, "is_polar": false, "nearest_neighbours_Å": {"Cu–Br": 2.36, "Tl–Br": 2.98}, "neighbours": {"Tl": "6 Br at 2.98 to 3.36 Å [1 more Br at 3.96 Å]", "Cu1": "6 Br (2 at 2.38 and 4 at 2.63 Å) [CuBr₆ octahedron, uneven bonds]", "Cu2": "4 Br (2 at 2.36 and 2 at 2.46 Å) and 1 Cu at 2.96 Å [CuBr₄, with angles of 100, 103, 106 and 141°]", "Br1": "1 Cu at 2.38 Å and 1 Tl at 2.98 Å (Cu–Br–Tl 167°)", "Br2": "2 Cu at 2.46 Å (74° apart) and 1 Tl at 3.36 Å", "Br3": "2 Cu at 2.36 and 2.63 Å (113° apart) and 2 Tl at 3.17 and 3.25 Å"}, "lowest_mixture_of_other_formulas": [{"formula": "TlCuBr3", "space_group": "P2_1/c", "share_of_atoms": 0.769, "formation_energy_eV_per_atom": -0.636, "structure_is_by_analogy": true}, {"formula": "CuBr2", "space_group": "C2/m", "share_of_atoms": 0.231, "formation_energy_eV_per_atom": -0.422, "structure_is_from": "the Materials Project"}], "energy_above_that_mixture_meV_per_atom": 92}, "structure": {"cell": {"a": 15.024, "b": 8.321, "c": 6.367, "beta": 109.45}, "sites": [["Tl", "4i", 0.2556, 0, 0.5886], ["Cu", "2a", 0, 0, 0], ["Cu", "4h", 0, 0.322, 0.5], ["Br", "4i", 0.1293, 0, 0.8631], ["Br", "4i", 0.3826, 0, 0.242], ["Br", "8j", 0.0878, 0.228, 0.2787]], "relaxed_in": "r²SCAN+rVV10", "before_relaxation": {"source": "a calculated one from the Alexandria database", "space_group": "C2/m", "cell": {"a": 14.948, "b": 8.841, "c": 6.749, "beta": 110.2}, "sites": [["Tl", "4i", 0.2518, 0, 0.604], ["Cu", "2a", 0, 0, 0], ["Cu", "4h", 0, 0.3248, 0.5], ["Br", "4i", 0.1408, 0, 0.9108], ["Br", "4i", 0.3812, 0, 0.2731], ["Br", "8j", 0.0846, 0.2186, 0.2901]]}}, "notes_on_the_results": {"notes": ["DFT reaches this structure both by itself and after a learned potential has taken the relaxation's first steps. No distortion of lower symmetry was looked for, except any that an order of spins or orbitals brings, so the crystal may be unstable against one.", "Through its 6 Br, Tl shares edges with 2 Tl and 3 Cu, and corners with 5 Cu. Through its 6 Br, Cu1 shares edges with 2 Tl, and corners with 6 Tl and 4 Cu (Cu–Br–Cu 113°). Through its 4 Br, Cu2 shares edges with 2 Tl and 1 Cu, and corners with 2 Tl and 2 Cu (Cu–Br–Cu 113°).", "The magnetic order is undecided, since the lowest states are too close to rank with confidence."]}, "run_times": {"relaxation_and_ground_state": ["The learned potential PET-MAD, first guess at the structure, which DFT may not use (13 atoms): 18 s on 4 vCPUs (AMD EPYC).", "Our DFT code, r²SCAN+rVV10 single point, 3 runs (13 atoms): from 10 s (24 k-points, spin-polarised) to 17 s (48 k-points, light settings) on 4 vCPUs, summing to 37 s.", "Our DFT code, r²SCAN+rVV10 single point, 14 runs (spin-polarised, light settings): from 8 s (13 atoms, 60 k-points) to 35 s (26 atoms, 24 k-points) on 16 vCPUs, summing to 4.4 min.", "Our DFT code, r²SCAN+rVV10 relaxation, 5 runs (spin-polarised): from 15 s (13 atoms, 48 k-points, 3 steps) to 3.7 min (26 atoms, 120 k-points, 7 steps) on 16 vCPUs (Intel Xeon), summing to 6.7 min.", "Our DFT code, r²SCAN+rVV10 single point with band energies (26 atoms, 120 k-points, bands at 105 k-points, spin-polarised): 3.2 min on 16 vCPUs (Intel Xeon).", "Our DFT code, r²SCAN+rVV10 single point with density of states (26 atoms, 30 k-points, 240-point k-mesh for the density of states, spin-polarised): 2.1 min on 16 vCPUs (Intel Xeon).", "Our DFT code, r²SCAN+rVV10+SOC single point with density of states (26 atoms, 30 k-points, 240-point k-mesh for the density of states): 4.6 min on 16 vCPUs (Intel Xeon).", "Together these used 5.7 vCPU-hours."]}}